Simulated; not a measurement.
{"formula": "RbLi2ScSb2", "space_group": "P-3m1", "property": "orbital make-up of the electronic states", "method": {"name": "r²SCAN+rVV10, with Löwdin's projections of the states", "program": "our DFT code", "known_error": "In our tests on 61 crystals, our DFT code and VASP agreed within 0.05 eV on a centre and 1 point on a share nine times in ten, but another choice of orbitals often changes a share by 10 to 60% of itself, and typically moves a centre by 0.1 eV, or by 0.3 for an early metal's d and 0.7 for a metal's p."}, "notes": ["Our DFT code projects the states on free atoms' orbitals, made orthogonal by Löwdin's method, and our own script averages over energy, so counts and shares are approximate.", "A shell's centre is the mean energy of the middle 80% of its filled states, over all its element's atoms, and its marks are the means around their 10% and 90% points. Its count includes its share of the bonds, so a formally empty shell has one too.", "Energies are from the valence-band top, and states are counted down to −17 eV. A shell may have gaps between its marks, so its centre is a mean and needn't be a level. Weight in a distant band can pull a mark far out, and the centre too.", "The shares of the highest filled and the lowest empty state are means over any states that are degenerate with them. Those within 0.3 eV can differ, since a flatter band nearby can outweigh that state.", "The rest of the states lies in shells that aren't named, such as most elements' outer s, or in no orbital, as between the atoms. Most metals' empty p shells aren't projected on, so their neighbours' counts and shares take in part of that weight.", "The d shell of Sc is wide enough to take in part of the neighbours' states, so its weight in the filled states can be too high.", "These states are calculated without spin–orbit coupling, which would split Rb 4p and Sb 5p.", "The remaining notes are on the crystal's structure and ground state.", "Without spin–orbit coupling, a narrow gap in r²SCAN+rVV10 of a compound of Sb, Te, Hg or Tl can be too wide as well as too narrow.", "With spin–orbit coupling a gap in r²SCAN+rVV10 is usually too narrow, so it needn't be nearer the real one than the gap without."], "values": {"filled_shells": {"Rb 4p": {"electrons_per_atom": 6.0, "centre_eV": -12.11, "lower_mark_eV": -12.2, "upper_mark_eV": -12.0}, "Sc 3d": {"electrons_per_atom": 1.7, "centre_eV": -2.01, "lower_mark_eV": null, "upper_mark_eV": -1.0}, "Sb 5s": {"electrons_per_atom": 1.6, "centre_eV": -8.98, "lower_mark_eV": -9.5, "upper_mark_eV": -7.7}, "Sb 5p": {"electrons_per_atom": 4.5, "centre_eV": -2.11, "lower_mark_eV": -3.4, "upper_mark_eV": -0.8}}, "shares_within_0.3_eV_of_the_valence_band_top_percent": {"Sb 5p": 88, "Sc 3d": 3, "Sb 5s": 1, "the rest": 8}, "shares_within_0.3_eV_of_the_conduction_band_bottom_percent": {"Sc 3d": 78, "Sb 5p": 7, "Sb 5s": 1, "the rest": 14}, "shares_of_the_highest_filled_state_percent": {"Sb 5p": 94, "Sb 5s": 1, "the rest": 5}, "shares_of_the_lowest_empty_state_percent": {"Sc 3d": 70, "Sb 5p": 9, "Sb 5s": 2, "the rest": 19}}, "structure": {"cell": {"a": 4.611, "c": 8.68}, "sites": [["Rb", "1a", 0, 0, 0], ["Li", "2d", "1/3", "2/3", 0.3301], ["Sc", "1b", 0, 0, 0.5], ["Sb", "2d", "1/3", "2/3", 0.6861]], "relaxed_in": "r²SCAN+rVV10", "starting_structure": "a calculated one, made by putting other elements into a structure from the Materials Project or the Crystallography Open Database and relaxing it with the learned potential PET-OMat"}, "ground_state": {"method": "r²SCAN+rVV10", "program": "our DFT code", "energy_above_hull_meV_per_atom": 37, "magnetic_order": "none"}, "notes_on_the_results": {"notes": ["Part of Sc 3d lies far down, among the s bands, which pull its lower mark down to −5.5 eV, so that isn't given as a value.", "The highest energy at which Rb 4p holds most of the states is −12.01 eV, and the next band begins 2.00 eV above that."]}, "run_times": {"this_property": ["Our DFT code, r²SCAN+rVV10 single point with density of states (6 atoms, 256 k-points, 1,372-point k-mesh for the density of states): 12 s on 16 vCPUs (Intel Xeon)."]}}